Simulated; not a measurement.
{"formula": "Tl2HgCl4", "space_group": "Pbam", "property": "electric field gradients and quadrupole couplings", "method": {"name": "r²SCAN+rVV10", "program": "dft", "known_error": "These runs use's own PAW data, which differ from the ground state's."}, "notes": ["The gradients are for atoms at rest. Vzz is the tensor's principal value of largest size. A coupling is the size of eQVzz/h, for the isotope's tabulated quadrupole moment Q (Stone, IAEA, INDC(NDS)-0833, 2021). A site's number counts its element's sites in the structure's order.", "Spin–orbit coupling is left out, which can move the gradients at and beside Tl and Hg. In our tests it moved some heavy elements' by next to nothing, and Bi's in Bi₂Se₃ by over half.", "We haven't compared a gradient at Tl and Hg with measurement, so the known error doesn't cover it.", "The remaining notes are on the crystal's structure and ground state.", "Without spin–orbit coupling, the gap in r²SCAN+rVV10 of a halide of Tl or Pb is typically about 10% too narrow."], "caution": "Some of these results are doubtful; see the notes after them.", "values": {"sites": {"Tl": {"Vzz_1e21_V_per_m2": 4.55, "asymmetry": 0.88}, "Hg": {"Vzz_1e21_V_per_m2": -19.6, "asymmetry": 0.44, "Vzz_axis": "towards a neighbouring Cl", "isotope": "201Hg", "quadrupole_coupling_size_MHz": 183, "highest_NQR_line_MHz": 94.6}, "Cl1": {"Vzz_1e21_V_per_m2": -4.02, "asymmetry": 0.71, "isotope": "35Cl", "quadrupole_coupling_size_MHz": 7.94, "highest_NQR_line_MHz": 4.28}, "Cl2": {"Vzz_1e21_V_per_m2": 9.52, "asymmetry": 0.22, "isotope": "35Cl", "quadrupole_coupling_size_MHz": 18.8, "highest_NQR_line_MHz": 9.48}}}, "structure": {"cell": {"a": 8.239, "b": 11.671, "c": 4.185}, "sites": [["Tl", "4g", 0.0805, 0.3299, 0], ["Hg", "2b", 0, 0, 0.5], ["Cl", "4g", 0.2, 0.0721, 0], ["Cl", "4h", 0.1347, 0.8049, 0.5]], "relaxed_in": "r²SCAN+rVV10", "starting_structure": "a calculated one, made by putting other elements into a structure from the Materials Project or the Crystallography Open Database and relaxing it with the learned potential PET-OMat"}, "ground_state": {"method": "r²SCAN+rVV10", "program": "dft", "energy_above_hull_meV_per_atom": 22, "magnetic_order": "none"}, "notes_on_the_results": {"notes": ["Where the asymmetry is near 1, Vzz's sign and axis say little."]}, "run_times": {"this_property": ["r²SCAN+rVV10 single point with electric field gradients (14 atoms, 120 k-points): 40 s on 4 vCPUs (Intel Xeon)."]}}